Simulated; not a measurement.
{"formula": "Ba2MnTiO6", "space_group": "R-3m", "property": "relaxed structure and formation energy", "method": {"name": "r²SCAN+U (U = 1.7 eV on Mn and 1.4 eV on Ti)", "program": "dft", "known_error": "On oxides and halides with a U in our tests, it missed measured formation enthalpies by 0.03 eV per atom and volumes by 1% on average. Its competing phases and elements may have used any of our builds. Put on one zero, their energies agreed within 0.13 meV per atom in nine of ten, but about one magnetic run in fifty ended in another state."}, "notes": ["A learned potential took the relaxation's first steps, and DFT finished it. No distortion of lower symmetry was looked for, except any that an order of spins or orbitals brings, so the crystal may be unstable against one.", "The hull is built from a list of measured and predicted phases of these elements, in the same method. Most of those were relaxed by a learned potential and then loosely by DFT, which in a few left the potential's cell as it was.", "The energies of the metals with a U, and of O₂, F₂ and Cl₂, each have a shift that is fitted to measured formation enthalpies.", "A label such as Ba1 counts that element's sites, in the structure's order.", "The formation energy is relative to bcc Ba, Mn's fitted energy, Ti's fitted energy and O₂'s fitted energy.", "The relaxed crystal is itself among the listed phases, one from the Materials Project.", "Its gap is called direct or indirect in the zone of the magnetic cell, which is twice as large as the crystal's primitive cell and folds its bands.", "In our tests on oxides, the gap in r²SCAN with a U missed measured ones by 0.5 eV on average, and was about as often too wide as too narrow.", "r²SCAN+U can choose the wrong magnetic order, or give one to a crystal that really has none."], "structure": {"cell": {"a": 5.694, "c": 27.866}, "sites": [["Ba", "6c", 0, 0, 0.1296], ["Ba", "6c", 0, 0, 0.2849], ["Mn", "3a", 0, 0, 0], ["Mn", "3b", 0, 0, 0.5], ["Ti", "6c", 0, 0, 0.4069], ["O", "18h", 0.1484, 0.8516, 0.4566], ["O", "18h", 0.1629, 0.8371, 0.039]], "relaxed_in": "r²SCAN+U (U = 1.7 eV on Mn and 1.4 eV on Ti)", "before_relaxation": {"source": "a calculated one from the Materials Project", "space_group": "R-3m", "cell": {"a": 5.762, "c": 28.239}, "sites": [["Ba", "6c", 0, 0, 0.1292], ["Ba", "6c", 0, 0, 0.2853], ["Mn", "3a", 0, 0, 0], ["Mn", "3b", 0, 0, 0.5], ["Ti", "6c", 0, 0, 0.4071], ["O", "18h", 0.1487, 0.8513, 0.4565], ["O", "18h", 0.1638, 0.8362, 0.0392]]}}, "values": {"formation_energy_eV_per_atom": -2.961, "energy_above_hull_meV_per_atom": 26, "band_gap_eV": 1.92, "gap_is_direct": false, "least_direct_gap_eV": 1.97, "density_g_per_cm3": 6.03, "volume_Å3_per_atom": 13.04, "magnetic_order": "antiferromagnetic", "kind_of_order_is_decided_in_this_method": true, "net_moment_μB_per_formula_unit": 0.0, "dimensions_of_bonding": 3, "is_polar": false, "nearest_neighbours_Å": {"Mn–O": 1.9, "Ti–O": 1.94, "Ba–O": 2.77}, "neighbours": {"Ba1": "12 O (6 at 2.86, 3 at 2.89 and 3 at 2.99 Å) [BaO₁₂ anticuboctahedron]", "Ba2": "12 O (3 at 2.77, 6 at 2.86 and 3 at 2.96 Å) [BaO₁₂ cuboctahedron]", "Mn1": "6 O at 1.94 Å [MnO₆ octahedron]", "Mn2": "6 O at 1.90 Å [MnO₆ octahedron, angles 84 to 96°]", "Ti": "6 O (3 at 1.94 and 3 at 2.01 Å) [TiO₆ octahedron, angles 78 to 97°]", "O1 and O2": "1 Mn at 1.90 to 1.94 Å, 1 Ti at 1.94 to 2.01 Å (Mn–O–Ti 83 to 176°) and 4 Ba at 2.77 to 2.99 Å"}, "shortest_distances_of_other_pairs_Å": {"Mn–Ti": 2.59, "Ba–Ti": 3.36, "Ba–Mn": 3.45, "Ba–Ba": 3.88}, "lowest_mixture_of_other_formulas": [{"formula": "Ba4Mn3TiO12", "space_group": "R-3m", "share_of_atoms": 0.667, "formation_energy_eV_per_atom": -2.769, "structure_is_by_analogy": true}, {"formula": "BaTiO3", "space_group": "R3m", "share_of_atoms": 0.333, "formation_energy_eV_per_atom": -3.412, "structure_is_from": "the Materials Project"}], "energy_above_that_mixture_meV_per_atom": 22}, "notes_on_the_results": {"notes": ["Through its 12 O, Ba1 shares faces with 7 Ba, 4 Mn and 3 Ti, and corners with 9 Ba and 3 Ti. Through its 12 O, Ba2 shares faces with 7 Ba, 3 Mn and 4 Ti, and corners with 9 Ba and 3 Mn. Through its 6 O, Mn1 shares faces with 8 Ba, and corners with 6 Ti. Through its 6 O, Mn2 shares faces with 6 Ba and 2 Ti, and corners with 6 Ba. Through its 6 O, Ti shares faces with 7 Ba and 1 Mn, and corners with 3 Ba and 3 Mn.", "The crystal lies 26 meV per atom above another structure of this formula, one from our own calculations in space group R3m. That structure has a formation energy of −2.986 eV per atom and 13.1 Å³ per atom, and is listed with 20 atoms in its primitive cell. On its own mesh of k-points, that structure's gap is 2.4 eV in r²SCAN+U (a full calculation may find another magnetic order, and a gap that differs by about 1 eV).", "Occupations of the d shells' natural orbitals, out of 1 for each spin, with U = 1.7 eV on Mn and 1.4 eV on Ti: Mn1, majority 0.99 × 3, 0.48 × 2 and minority 0.31 × 2, 0.13 × 3; Mn2, majority 0.99 × 3, 0.49 × 2 and minority 0.34 × 2, 0.16, 0.13 × 2; Ti, 0.29 × 2, 0.20, 0.19, 0.18 in both spins."]}, "run_times": {"relaxation_and_ground_state": ["r²SCAN+U single point, 8 runs (spin-polarised): from 15 s (20 atoms, 32 k-points, light settings) to 56 s (80 atoms, 8 k-points, light settings) on 4 vCPUs, summing to 3.9 min.", "r²SCAN+U single point, 3 runs (40 atoms, spin-polarised): from 17 s (16 k-points, light settings) to 34 s (100 k-points) on 16 vCPUs (AMD EPYC), summing to 69 s.", "r²SCAN+U relaxation (20 atoms, 32 k-points, spin-polarised, 5 steps): 17 s on 4 vCPUs (AMD EPYC).", "r²SCAN+U single point (20 atoms, 32 k-points, light settings): 13 s on 4 vCPUs (AMD EPYC).", "r²SCAN+U single point with band energies, 2 runs (40 atoms, 100 k-points, spin-polarised): 56 s (bands at 72 k-points) and 87 s (bands at 25 k-points) on 16 vCPUs (AMD EPYC).", "Together these used 74 vCPU-minutes."]}}